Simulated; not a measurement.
{"formula": "VOTe", "space_group": "Pmmn", "property": "band gap", "method": {"name": "HSE06, without phonons or spin–orbit coupling", "program": "dft", "known_error": "In our tests HSE06 left no gap in two magnets that are measured to have one of about 1 eV or more."}, "notes": ["The calculation keeps the crystal's symmetry, so it could miss a gap that needs orbitals or charges to order, or atoms to pair.", "The remaining notes are on the crystal's structure and ground state.", "Without a U, r²SCAN+rVV10 can turn an insulating oxide or halide with moments into a metal.", "r²SCAN+rVV10 can give a metal moments that are too large, or that the real one lacks, and can choose the wrong order."], "caution": "The crystal's structure or ground state is in some doubt; see the notes after the results.", "values": {"band_gap_eV": 0.0}, "structure": {"origin_choice": 2, "cell": {"a": 3.228, "b": 3.567, "c": 9.137}, "sites": [["V", "2a", 0.25, 0.25, 0.1135], ["O", "2b", 0.25, 0.75, 0.0086], ["Te", "2a", 0.25, 0.25, 0.6878]], "relaxed_in": "r²SCAN+rVV10", "starting_structure": "a calculated one from the Alexandria database"}, "ground_state": {"method": "r²SCAN+rVV10", "program": "dft", "energy_above_hull_meV_per_atom": 167, "band_gap_eV": 0.0, "band_gap_with_spin_orbit_eV": 0.0, "magnetic_order": "ferromagnetic", "kind_of_order_is_decided_in_this_method": false}, "notes_on_the_results": {"notes": ["Neither spin has a gap at the Fermi level in HSE06.", "The remaining notes are on the crystal's structure and ground state.", "The crystal's relaxation began in space group P4/nmm with 6 atoms in the primitive cell, and didn't keep that symmetry.", "The magnetic order is undecided, since the lowest states are too close to rank with confidence."]}, "run_times": {"this_property": ["HSE06 single point with band energies, 2 runs (6 atoms, 144 k-points, bands at 5 k-points, spin-polarised): 3.4 to 3.8 min each on 16 vCPUs (AMD EPYC).", "PBEsol+U single point, 2 runs (6 atoms, 30 k-points, spin-polarised): 5 to 6 s each on 4 vCPUs (AMD EPYC).", "PBEsol+U search for the lowest filling of the orbitals (6 atoms, 30 k-points, spin-polarised, light settings): 5 s on 4 vCPUs (AMD EPYC).", "Together these used 1.9 vCPU-hours."]}}